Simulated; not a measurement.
{"formula": "V3Mn", "space_group": "R-3m", "property": "magnetic ground state among collinear orders", "method": {"name": "r²SCAN", "program": "dft", "known_error": "On metals of V to Ni other than oxides and halides in our tests, it told rightly whether a magnet has a net moment or is an antiferromagnet in 82 of 96, made strong magnets' net moments 14% too large on average, and gave moments to 13 of 22 that have no magnetic order. Its competing phases and elements may have used any of our builds. Put on one zero, their energies agreed within 0.13 meV per atom in nine of ten, but about one magnetic run in fifty ended in another state."}, "notes": ["The moments are spins alone, and a site's is that within a sphere whose radius is about 0.4 of its atom's shortest bond.", "A label such as V2 counts that element's sites, in the structure's order.", "Plain r²SCAN's moments in the antiferromagnetic metals that we tested were about right where the measured ones are large, but 1 to 2 μB too high where those are about 2 μB or less. Plain r²SCAN also gives moments, small or large, to many metals that have no magnetic order."], "caution": "Some of these results are doubtful; see the notes after them.", "values": {"magnetic_order": "antiferromagnetic", "kind_of_order_is_decided_in_this_method": true, "net_moment_μB_per_formula_unit": 0.0, "site_moments_μB": {"V2": [1.05, -1.05], "Mn": [2.24, -2.24]}, "list_of_orders": [{"order": "spins opposed in all of the V1–V2 pairs at 2.55 Å, all of the Mn–V2 pairs at 2.55 Å and none of the Mn–V1 pairs at 2.95 Å (0.8 to 1.2 μB on V)", "energy_meV_per_magnetic_atom": 0}, {"order": "the ground state's order (spins opposed in 3/4 of the Mn–V2 pairs at 2.55 Å)", "energy_meV_per_magnetic_atom": 14.4}, {"order": "spins opposed in 1/3 of the Mn–V1 pairs at 2.95 Å (0.3 μB on only 1/3 of the V and 0.5 μB on Mn)", "energy_meV_per_magnetic_atom": 23}]}, "structure": {"cell": {"a": 4.078, "c": 10.796}, "sites": [["V", "3a", 0, 0, 0], ["V", "6c", 0, 0, 0.25], ["Mn", "3b", 0, 0, 0.5]], "relaxed_in": "r²SCAN", "starting_structure": "a calculated one from the Open Quantum Materials Database"}, "ground_state": {"method": "r²SCAN", "program": "dft", "energy_above_hull_meV_per_atom": 38}, "notes_on_the_results": {"notes": ["By their coarse meshes of k-points, the list's energies can be several meV off.", "The crystal's relaxation began in space group Fm-3m with 4 atoms in the primitive cell, and didn't keep that symmetry.", "Another structure of this formula, one from Alexandria in space group Immm, lies 21 meV per atom below the crystal.", "Spins are opposed in all of the Mn–V2 pairs at 2.52 Å and in none at 2.70 Å.", "This is the lowest state found from 16 collinear starts. The list's distances and energies, per magnetic atom, are from rougher runs with fewer k-points, on the structure relaxed from parallel spins. With the two compared states relaxed and with the full k-points, this state lies 11.8 meV per magnetic atom below the state that parallel spins led to. The order that is lowest in the list ends 11.8 meV per magnetic atom above this one. Some spins of a parallel start turned over by themselves, so there is no relaxed parallel state to compare with. The list leaves out the state without moments, which lies at +23. The atoms that count as magnetic here are 2/3 of the V and all of the Mn.", "This order ends lower than in the list, after a relaxation that strains the crystal by up to 5.6%."]}}